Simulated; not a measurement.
{"formula": "HfZrIn", "space_group": "I4mm", "property": "orbital make-up of the electronic states", "method": {"name": "r²SCAN, with Löwdin's projections of the states", "program": "our DFT code", "known_error": "In our tests on 61 crystals, our DFT code and VASP agreed within 0.05 eV on a centre and 1 point on a share nine times in ten, but another choice of orbitals often changes a share by 10 to 60% of itself, and typically moves a centre by 0.1 eV, or by 0.3 for an early metal's d and 0.7 for a metal's p."}, "notes": ["Our DFT code projects the states on free atoms' orbitals, made orthogonal by Löwdin's method, and our own script averages over energy, so counts and shares are approximate.", "A shell's centre is the mean energy of the middle 80% of its filled states, over all its element's atoms, and its marks are the means around their 10% and 90% points. Its count includes its share of the bonds, so a formally empty shell has one too.", "Energies are from the Fermi level, and states are counted down to −17 eV. A shell may have gaps between its marks, so its centre is a mean and needn't be a level. Weight in a distant band can pull a mark far out, and the centre too.", "Densities of states are of both spins, and are converged to about 5%, except beside narrow peaks and in dips. Those at the Fermi level are averaged over about 0.1 eV, so beside a steep edge they take in its tail.", "The rest of the states lies in shells that aren't named, such as most elements' outer s, or in no orbital, as between the atoms. Most metals' empty p shells aren't projected on, so their neighbours' counts and shares take in part of that weight.", "These states are calculated without spin–orbit coupling, which would split Hf 5d and In 5p."], "structure": {"cell": {"a": 3.51, "c": 10.898}, "sites": [["Hf", "2a", 0, 0, 0], ["Zr", "2a", 0, 0, 0.331], ["In", "2a", 0, 0, 0.6631]], "relaxed_in": "r²SCAN", "starting_structure": "a calculated one from the Alexandria database"}, "values": {"filled_shells": {"Hf 5d": {"electrons_per_atom": 2.9, "centre_eV": -1.68, "lower_mark_eV": -4.4, "upper_mark_eV": -0.5}, "Zr 4d": {"electrons_per_atom": 3.0, "centre_eV": -1.61, "lower_mark_eV": -4.0, "upper_mark_eV": -0.5}, "In 5s": {"electrons_per_atom": 1.1, "centre_eV": -6.22, "lower_mark_eV": -8.0, "upper_mark_eV": -3.1}, "In 5p": {"electrons_per_atom": 2.4, "centre_eV": -2.59, "lower_mark_eV": -5.8, "upper_mark_eV": -0.6}}, "states_at_the_fermi_level_per_eV_per_atom": 0.44, "mean_states_per_eV_per_atom_in_ranges_from_the_fermi_level": {"−1.5 to 0 eV": 0.93, "−0.3 to 0 eV": 0.43, "0 to 0.3 eV": 0.52, "0 to 1.5 eV": 1.0}, "shares_at_the_fermi_level_percent": {"Zr 4d": 42, "Hf 5d": 39, "In 5p": 16, "the rest": 3}, "states_at_the_fermi_level_per_eV_per_atom_of_its_element": {"Hf 5d": 0.51, "Zr 4d": 0.55, "In 5s": 0.006, "In 5p": 0.21}}, "ground_state": {"method": "r²SCAN", "program": "our DFT code", "energy_above_hull_meV_per_atom": 41, "magnetic_order": "none"}, "notes_on_the_results": {"notes": ["Within 1.5 eV of the Fermi level the density of states, per eV and atom and averaged over about 0.1 eV, is highest (1.80) at +0.75 eV. Within 1.5 eV of the Fermi level it is lowest (0.43) at −0.10 eV."]}, "run_times": {"this_property": ["Our DFT code, r²SCAN single point with density of states (3 atoms, 11×11×11 k-mesh, 20×20×20 k-mesh for the density of states): 49 s on 4 vCPUs (AMD EPYC)."]}}